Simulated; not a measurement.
{"material": "amorphous SiO₂/largely crystalline HfO₂ with an oxide layer of Hg, at 10.9×10¹⁴ cations/cm²", "family": "thinner and thicker dipole layers between amorphous silica and largely crystalline hafnia", "design": {"dopant": "Hg", "codopant": null, "share": 50, "cations": 12}, "added_cations_1e14_per_cm2": {"Hg": 10.88}, "method": "Learned potentials made this structure. NEP89 quenched the two films, and PET-MAD relaxed them, and then, with every mass set to 25 u, melted the middle of the stack at 5000 K, held it at 3200 K for 4.5 ps, cooled it to 1400 K in 9 ps and then to 100 K, and relaxed it. r²SCAN at 500 eV (PAW, Γ point, dipole correction) then relaxed it for up to 12 steps, towards 0.12 eV/Å. Atoms tagged 0 stayed where the potentials put them, and those tagged 2 moved as one body. The undoped stacks' and crystalline oxides' values were calculated beforehand in the DFT code, with the same PAW files. A threshold shift is the vacuum step of a blank, which is the same stack with a layer of HfO₂, less this stack's. The blank's layer has as many cations as this one. What HSE06 adds to the blank is taken from a blank with eight. No cell was tested for whether bonds still join the silica to the hafnia.", "check_against_measurements": "At this dose the method failed its check. With La, Al and Y, mean shifts from the blank were 0.37 V off, where predicting no shift gives 0.29, though the three came out in the measured order. From the stack with no layer, which wasn't the check's zero, they were 0.20 V off. The measured values were interpolated or scaled from other doses, and the other elements and quantities are unchecked at this one. No measured shift was compared for Hg.", "limits": "There is no silicon channel, gate metal or fixed charge, and the layer was put at the interface by hand. The potentials have no explicit long-range electrostatics. PET-MAD's energies favour large dipoles more than r²SCAN's do, so it probably exaggerates differences between layers. The slab's free faces can set its gap. The melt's height is fixed by an assumed volume for each oxide, which the added thickness mostly repeats.", "note": "This is one small glass. Its step scatters from glass to glass by 0.6 to 1.2 V, depending on the layer, so only the mean of many is a prediction. A state's shares are as the DFT code divides it among the atoms, and another division would give other shares.", "zero_of_the_shifts": "The blank only adds HfO₂ to HfO₂, which should shift nothing, yet its vacuum step lies 0.41 ± 0.05 V from that of the stack with no layer, for an unknown cause. So the zero of these shifts is unsure by about that much, and those from the blank were mostly more negative than the measured ones.", "r2SCAN": {"vacuum_step_hafnia_less_silica_eV": -0.301, "slab_gap_eV": 2.059, "highest_filled_state_shares": {"Si": 0.0, "O": 0.81, "Hf": 0.04, "Hg": 0.16}, "lowest_empty_state_shares": {"Si": 0.01, "O": 0.52, "Hf": 0.03, "Hg": 0.44}, "threshold_shift_V": -1.047, "largest_force_left_eV_per_angstrom": 0.894, "dopants": {"Hg": {"effective_coordination_number": 2.44, "oxygen_bond_angstrom": 2.052, "share_of_its_oxygens_on_Si": 0.26, "share_of_its_oxygens_on_Hf": 0.57}}, "Si_O_Si_bridges": 45, "oxygens_on_one_Si": 6, "O_O_bonds": 0}, "structure_from_the_learned_potentials": {"cell_angstrom": [10.5, 10.5, 30.0], "elements": "Si O Si Si Si O O O O Si O O Si O O O O O Si O O Si O O Si Si O Si O Si O O O O Si O O Si O Si O O O Si Si O Si Si Si O Si O O O Si O O O O O O O O Si O O O O O Si O O O Hf Hf Hf Hf Hf Hf O Hf O Hf O O O O O Hf Hf O O O O Hf O O O Hf O O O O O Hf O O O O Hf Hf Hf Hf O O O O O O O O Hf O Hf O O O Hf O O O O Hf O O O O Hf O Hf O O Hf O O Hg Hg Hg Hg Hg Hg O Hg Hg O O O O O Hg Hg O Hg O O O Hg O", "tags": "111101100011101111100011001001100010010001111001001111000110010000110111121221211111212122211222211112121211212212112211112112211122112222221222111111111111111111111111", "positions_angstrom": [[9.758, 8.382, 11.468], [8.513, 8.389, 12.457], [7.063, 8.146, 13.034], [2.228, 7.183, 9.302], [8.864, 7.868, 6.21], [10.285, 1.984, 11.75], [1.512, 5.911, 10.02], [5.533, 2.681, 6.548], [7.373, 4.471, 5.908], [2.384, 2.802, 8.763], [2.951, 9.618, 12.553], [9.215, 3.674, 10.081], [5.622, 6.833, 10.869], [10.433, 10.126, 8.439], [3.933, 9.833, 9.965], [8.854, 1.044, 9.724], [9.223, 8.113, 9.972], [3.484, 1.877, 9.56], [7.98, 7.412, 9.241], [9.747, 3.645, 5.259], [7.304, 3.575, 8.352], [9.928, 2.061, 5.639], [2.079, 8.289, 10.47], [10.025, 7.796, 14.768], [4.35, 5.27, 8.668], [6.373, 3.944, 7.058], [10.259, 9.931, 11.476], [0.784, 9.171, 7.426], [3.167, 4.187, 8.548], [1.184, 5.948, 11.64], [0.44, 4.505, 11.866], [6.188, 0.344, 5.529], [8.029, 0.079, 7.374], [1.421, 7.861, 8.112], [0.054, 3.311, 10.87], [2.064, 2.247, 7.3], [4.922, 0.519, 7.882], [6.379, 0.516, 12.135], [10.311, 8.581, 6.289], [8.949, 4.845, 6.04], [3.718, 6.763, 8.747], [0.209, 7.198, 11.972], [7.325, 7.976, 14.662], [8.541, 4.463, 8.894], [4.599, 0.697, 9.491], [1.906, 10.106, 6.743], [2.13, 1.106, 6.167], [9.342, 0.759, 11.257], [5.07, 1.144, 6.381], [5.334, 5.141, 7.399], [3.371, 8.936, 11.18], [4.351, 7.67, 11.347], [5.781, 0.896, 10.634], [8.039, 5.836, 9.527], [7.746, 10.481, 5.768], [3.649, 1.097, 5.583], [9.071, 6.394, 5.535], [5.23, 5.404, 10.118], [5.688, 1.489, 13.237], [9.815, 1.931, 7.268], [0.899, 1.515, 5.168], [6.156, 9.454, 12.645], [9.45, 4.824, 7.597], [9.256, 0.728, 8.207], [8.181, 7.773, 7.695], [7.981, 8.925, 5.329], [2.437, 5.97, 12.637], [7.985, 0.733, 12.119], [8.751, 1.072, 5.051], [8.687, 8.252, 15.622], [6.533, 7.787, 9.875], [1.136, 2.962, 9.727], [2.911, 9.1, 19.055], [7.009, 9.146, 24.519], [5.345, 7.573, 19.482], [8.759, 6.562, 23.42], [5.256, 1.31, 23.418], [3.516, 4.985, 20.736], [5.256, 6.56, 23.422], [4.969, 1.192, 17.19], [8.772, 7.557, 19.631], [5.115, 9.026, 20.839], [8.806, 2.248, 19.358], [8.891, 3.664, 20.793], [1.755, 10.441, 24.889], [3.021, 2.501, 14.609], [0.012, 5.153, 22.941], [1.748, 6.276, 21.278], [0.008, 9.149, 24.52], [1.756, 6.56, 23.425], [0.004, 10.403, 22.936], [1.76, 1.045, 21.218], [1.843, 3.747, 20.901], [3.505, 10.398, 22.934], [0.008, 3.897, 24.522], [7.008, 2.423, 23.13], [1.755, 2.747, 24.946], [5.092, 6.358, 21.232], [3.5, 10.268, 17.488], [6.932, 3.393, 18.65], [8.968, 6.352, 21.218], [8.758, 7.998, 24.947], [8.743, 1.0, 21.258], [5.256, 10.439, 24.891], [7.018, 10.172, 20.827], [0.008, 7.679, 23.13], [7.104, 8.744, 19.352], [3.395, 3.496, 18.772], [8.755, 10.439, 24.895], [3.427, 10.165, 20.87], [8.758, 1.311, 23.42], [3.508, 9.146, 24.518], [10.441, 10.111, 20.869], [1.757, 8.0, 24.949], [6.96, 6.327, 19.108], [4.94, 8.536, 17.624], [7.009, 10.396, 22.934], [3.506, 7.673, 23.133], [8.778, 9.772, 16.127], [10.446, 0.963, 19.381], [1.709, 8.962, 21.223], [5.316, 2.189, 19.367], [0.007, 2.431, 23.127], [1.688, 2.202, 19.477], [10.47, 8.728, 19.257], [7.008, 7.673, 23.131], [8.754, 5.189, 24.892], [1.665, 7.578, 19.721], [0.101, 6.23, 19.18], [1.229, 4.822, 15.69], [5.257, 2.747, 24.944], [3.503, 5.146, 22.938], [0.042, 4.839, 20.704], [9.051, 2.008, 17.317], [7.005, 5.147, 22.936], [3.506, 2.424, 23.131], [5.255, 5.188, 24.894], [3.506, 3.895, 24.522], [8.759, 2.748, 24.948], [1.754, 1.312, 23.416], [3.437, 6.449, 19.234], [5.258, 7.998, 24.945], [7.007, 3.895, 24.52], [1.757, 5.19, 24.901], [4.529, 5.594, 14.963], [2.748, 4.244, 13.632], [6.965, 4.737, 20.776], [4.737, 7.149, 16.202], [1.325, 8.605, 15.113], [10.488, 0.191, 16.898], [6.332, 4.856, 14.486], [7.03, 1.049, 19.365], [8.563, 2.97, 15.693], [2.428, 4.15, 17.13], [3.027, 9.413, 15.729], [4.981, 3.608, 20.725], [1.82, 0.983, 17.509], [8.621, 7.164, 16.919], [8.073, 3.995, 14.061], [10.193, 5.831, 16.487], [2.901, 0.894, 13.439], [0.155, 3.464, 19.054], [7.01, 5.073, 17.278], [5.266, 1.014, 21.246], [3.606, 0.995, 19.326], [8.766, 8.976, 21.134], [5.492, 1.354, 15.252], [6.456, 6.773, 12.327]]}, "structure_after_r2SCAN": {"cell_angstrom": [10.5, 10.5, 30.0], "elements": "Si O Si Si Si O O O O Si O O Si O O O O O Si O O Si O O Si Si O Si O Si O O O O Si O O Si O Si O O O Si Si O Si Si Si O Si O O O Si O O O O O O O O Si O O O O O Si O O O Hf Hf Hf Hf Hf Hf O Hf O Hf O O O O O Hf Hf O O O O Hf O O O Hf O O O O O Hf O O O O Hf Hf Hf Hf O O O O O O O O Hf O Hf O O O Hf O O O O Hf O O O O Hf O Hf O O Hf O O Hg Hg Hg Hg Hg Hg O Hg Hg O O O O O Hg Hg O Hg O O O Hg O", "tags": "111101100011101111100011001001100010010001111001001111000110010000110111121221211111212122211222211112121211212212112211112112211122112222221222111111111111111111111111", "positions_angstrom": [[9.61, 8.417, 11.545], [8.536, 8.43, 12.744], [6.994, 8.065, 12.968], [2.216, 7.163, 9.288], [8.864, 7.868, 6.21], [10.276, 1.984, 11.736], [1.434, 5.906, 9.951], [5.533, 2.681, 6.548], [7.373, 4.471, 5.908], [2.384, 2.802, 8.763], [2.982, 9.567, 12.537], [9.189, 3.673, 10.068], [5.571, 6.817, 10.754], [10.433, 10.126, 8.439], [3.901, 9.789, 9.921], [8.848, 1.052, 9.718], [8.889, 8.255, 10.115], [3.462, 1.857, 9.564], [7.859, 7.429, 9.212], [9.747, 3.645, 5.259], [7.304, 3.575, 8.352], [9.928, 2.061, 5.639], [2.068, 8.237, 10.482], [9.555, 6.946, 14.904], [4.35, 5.27, 8.668], [6.373, 3.944, 7.058], [10.202, 9.93, 11.508], [0.784, 9.171, 7.426], [3.167, 4.187, 8.548], [1.098, 5.975, 11.568], [0.396, 4.521, 11.818], [6.188, 0.344, 5.529], [8.029, 0.079, 7.374], [1.421, 7.861, 8.112], [0.028, 3.308, 10.848], [2.064, 2.247, 7.3], [4.922, 0.519, 7.882], [6.352, 0.48, 12.107], [10.311, 8.581, 6.289], [8.949, 4.845, 6.04], [3.718, 6.763, 8.747], [0.081, 7.196, 11.891], [6.926, 7.578, 14.535], [8.531, 4.481, 8.891], [4.566, 0.667, 9.479], [1.906, 10.106, 6.743], [2.13, 1.106, 6.167], [9.315, 0.772, 11.254], [5.07, 1.144, 6.381], [5.334, 5.141, 7.399], [3.366, 8.902, 11.159], [4.342, 7.631, 11.349], [5.75, 0.858, 10.614], [8.041, 5.864, 9.521], [7.746, 10.481, 5.768], [3.649, 1.097, 5.583], [9.071, 6.394, 5.535], [5.194, 5.344, 10.108], [5.687, 1.432, 13.23], [9.815, 1.931, 7.268], [0.899, 1.515, 5.168], [6.144, 9.4, 12.555], [9.45, 4.824, 7.597], [9.256, 0.728, 8.207], [8.181, 7.773, 7.695], [7.981, 8.925, 5.329], [2.351, 6.042, 12.555], [7.952, 0.737, 12.099], [8.751, 1.072, 5.051], [8.213, 7.595, 15.601], [6.333, 7.734, 9.629], [1.117, 2.954, 9.71], [2.221, 8.741, 18.736], [6.316, 8.782, 24.197], [4.648, 7.199, 19.212], [8.066, 6.197, 23.098], [4.563, 0.946, 23.095], [2.834, 4.658, 20.466], [4.563, 6.195, 23.099], [4.376, 0.772, 16.945], [8.018, 7.207, 19.35], [4.42, 8.685, 20.532], [8.161, 1.832, 18.924], [8.23, 3.27, 20.346], [1.062, 10.076, 24.566], [2.797, 2.492, 14.438], [-0.682, 4.789, 22.619], [1.022, 5.906, 20.951], [-0.685, 8.784, 24.198], [1.063, 6.196, 23.102], [-0.689, 10.038, 22.614], [1.074, 0.692, 20.865], [1.177, 3.383, 20.517], [2.812, 10.033, 22.611], [-0.686, 3.532, 24.2], [6.315, 2.059, 22.808], [1.062, 2.382, 24.623], [4.347, 6.022, 20.943], [2.888, 9.868, 17.161], [6.278, 2.998, 18.056], [8.34, 5.965, 20.891], [8.065, 7.633, 24.625], [8.077, 0.636, 20.907], [4.563, 10.074, 24.568], [6.324, 9.844, 20.504], [-0.685, 7.314, 22.807], [6.385, 8.423, 19.022], [2.774, 3.008, 18.364], [8.062, 10.075, 24.572], [2.743, 9.821, 20.567], [8.065, 0.946, 23.097], [2.814, 8.782, 24.196], [9.744, 9.759, 20.558], [1.064, 7.636, 24.626], [6.244, 5.97, 18.98], [4.219, 8.1, 17.301], [6.316, 10.032, 22.612], [2.813, 7.308, 22.81], [8.367, 9.107, 16.09], [9.801, 0.583, 19.025], [1.035, 8.603, 20.93], [4.624, 1.828, 19.005], [-0.686, 2.066, 22.805], [1.038, 1.837, 19.085], [9.782, 8.332, 18.974], [6.315, 7.309, 22.808], [8.061, 4.824, 24.569], [0.991, 7.26, 19.446], [-0.624, 5.838, 18.84], [1.301, 5.148, 15.419], [4.564, 2.382, 24.622], [2.81, 4.781, 22.616], [-0.633, 4.44, 20.411], [8.399, 1.502, 16.899], [6.312, 4.783, 22.614], [2.813, 2.059, 22.808], [4.562, 4.823, 24.572], [2.813, 3.53, 24.199], [8.066, 2.383, 24.625], [1.061, 0.948, 23.094], [2.721, 6.065, 18.926], [4.564, 7.633, 24.622], [6.314, 3.53, 24.197], [1.064, 4.825, 24.578], [4.592, 5.365, 14.466], [2.661, 4.235, 13.438], [6.294, 4.236, 20.507], [4.416, 6.824, 15.801], [0.82, 7.962, 14.951], [9.986, -0.315, 16.658], [6.415, 4.651, 14.045], [6.371, 0.737, 19.033], [8.376, 2.681, 15.334], [2.281, 3.989, 16.716], [2.369, 9.127, 15.395], [4.309, 3.295, 20.324], [1.232, 0.651, 17.158], [7.885, 6.574, 16.863], [8.229, 3.876, 13.754], [10.242, 5.434, 16.824], [2.753, 0.852, 13.334], [-0.478, 3.12, 18.619], [6.767, 4.716, 17.162], [4.594, 0.685, 20.908], [2.959, 0.608, 19.006], [8.054, 8.623, 20.824], [5.22, 1.059, 15.164], [6.574, 6.765, 12.057]]}, "run_times": ["melt and quench of 2 cells with the learned potential PET-MAD, 64 runs (168 atoms): 2,185 to 7,542 s each on 4 vCPUs (AMD EPYC, Intel Xeon).", "r²SCAN relaxation, 117 runs (168 atoms): 182 to 1,627 s each on 16 vCPUs (AMD EPYC, Intel Xeon).", "HSE06 single point, 3 runs (168 atoms): 560 to 1,955 s each on 16 vCPUs (AMD EPYC, Intel Xeon)."]}